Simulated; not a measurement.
{"formula": "Ba8Bi4OF2", "space_group": "I4/mmm", "property": "Seebeck coefficient against doping and temperature", "of": {"carriers": "holes"}, "method": {"name": "Boltzmann equation at a constant relaxation time, on HSE06's bands with spin–orbit coupling, as our own script fitted them to its levels and r²SCAN's", "program": "The DFT code and BoltzTraP2 26.3.1", "known_error": "In our tests on five undoped semimetals at 300 K, it had the wrong sign in two, and missed the measured coefficients by 8 to 79 μV/K, while it gave another, Fe₂VAl, a false gap of about 1 eV. In later tests with the DFT code on ScAs and WSi₂, whose bands overlap by over 1 eV, it had the right signs, and missed their small coefficients by up to 7 μV/K. In our tests on 16 doped crystals with gaps under 1 eV in r²SCAN, it missed 66 measured coefficients by 20 μV/K in the median, and nine in ten by under 70. Our checks add no k-points between the lines that a note describes, so a value can occasionally be off by several times what they show, above all where many bands cross near an edge, as in a supercell."}, "notes": ["The undoped values hang on the gap, and the coefficient above all on the assumption that electrons and holes have the same relaxation time. At 300 K they hold only for a perfect crystal, since a real one's defects can outnumber so few carriers.", "Each mass is that of one parabolic band with as many holes and the same conductivity or Seebeck coefficient. Those are of the holes alone, and count the undoped crystal's own among them.", "While one sign of carrier conducts, the coefficient depends on how the relaxation time changes with energy, and not on its length. The second set of values has scattering in proportion to the density of states, which in doped crystals missed measurements by more, nearly always falling short, and sometimes had the wrong sign.", "The highest power factor is sought among the dopings of 10¹⁷ to 10²¹ per cm³ that give the coefficient the carriers' own sign, and leave the Fermi level within 0.5 eV of the gap.", "Doping only moves the Fermi level in the static crystal's bands, which is crude at 10²¹ per cm³. Phonon drag and polarons are left out, and whether the crystal can be so doped or so heated isn't calculated.", "The remaining notes are on the crystal's structure and ground state.", "Without spin–orbit coupling, the gap in r²SCAN+rVV10 of a compound of Pb, Bi or Po can be far wider than the real one, as it is in PbTe and Bi₂Te₃.", "With spin–orbit coupling a gap in r²SCAN+rVV10 is usually too narrow, so it needn't be nearer the real one than the gap without."], "caution": "Some of these results are doubtful; see the notes after them.", "structure": {"cell": {"a": 5.23, "c": 38.302}, "sites": [["Ba", "4c", 0, 0.5, 0], ["Ba", "4d", 0, 0.5, 0.25], ["Ba", "4e", 0, 0, 0.0836], ["Ba", "4e", 0, 0, 0.3404], ["Bi", "4e", 0, 0, 0.1787], ["Bi", "4e", 0, 0, 0.4329], ["O", "2a", 0, 0, 0], ["F", "4e", 0, 0, 0.2714]], "relaxed_in": "r²SCAN+rVV10", "starting_structure": "a calculated one, made by putting other elements into a structure from the Materials Project or the Crystallography Open Database and relaxing it with the learned potential PET-OMat"}, "values": {"net_doping_per_cm3": [1e+18, 1e+19, 1e+20, 1e+21], "seebeck_coefficient_microvolt_per_K": {"300 K": [338, 161, 49, null], "600 K": [319, 248, 90, null], "900 K": [122, 241, 125, null]}, "seebeck_coefficient_with_scattering_by_density_of_states_microvolt_per_K": {"300 K": [276, 101, 28, null], "600 K": [308, 184, 49, null], "900 K": [168, 202, 71, null]}, "seebeck_coefficient_by_axis_microvolt_per_K": {"a": {"300 K": [339, 162, 50, null], "600 K": [319, 249, 90, null], "900 K": [122, 241, 125, null]}, "c": {"300 K": [282, 101, null, null], "600 K": [312, 167, null, null], "900 K": [null, null, null, null]}}, "conductivity_over_relaxation_time_1e18_per_ohm_m_s": {"300 K": [0.13, 1.2, 8.5, null], "600 K": [0.15, 1.0, 7.8, null], "900 K": [0.55, 1.0, 6.9, null]}, "conductivity_over_relaxation_time_by_axis_1e18_per_ohm_m_s": {"a": {"300 K": [0.2, 1.8, 13, null], "600 K": [0.23, 1.5, 12, null], "900 K": [0.82, 1.5, 10, null]}, "c": {"300 K": [0.0078, 0.053, null, null], "600 K": [0.0049, 0.03, null, null], "900 K": [null, null, null, null]}}, "undoped_seebeck_coefficient_microvolt_per_K": {"300 K": 343, "600 K": 159, "900 K": 88}, "undoped_seebeck_coefficient_with_scattering_by_density_of_states_microvolt_per_K": {"300 K": 568, "600 K": 255, "900 K": 149}, "undoped_seebeck_coefficient_by_axis_microvolt_per_K": {"a": {"300 K": 338, "600 K": 158, "900 K": 88}, "c": {"300 K": 710, "600 K": null, "900 K": null}}, "undoped_conductivity_over_relaxation_time_1e18_per_ohm_m_s": {"300 K": 0.0011, "600 K": 0.097, "900 K": 0.53}, "undoped_conductivity_over_relaxation_time_by_axis_1e18_per_ohm_m_s": {"a": {"300 K": 0.0016, "600 K": 0.14, "900 K": 0.79}, "c": {"300 K": 4.8e-05, "600 K": null, "900 K": null}}, "undoped_carriers_of_each_sign_per_cm3": {"300 K": 5800000000000000.0, "600 K": 6.3e+17, "900 K": 4e+18}, "fermi_level_below_the_valence_band_top_eV": {"300 K": [-0.04, 0.04, 0.19, null], "600 K": [-0.12, -0.01, 0.18, null], "900 K": [-0.15, -0.07, 0.15, null]}, "conductivity_mass_in_electron_masses": {"300 K": [0.21, 0.23, 0.33, null], "600 K": [0.27, 0.28, 0.36, null], "900 K": [0.33, 0.33, 0.41, null]}, "seebeck_mass_in_electron_masses": {"300 K": [0.3, 0.31, 0.36, null], "600 K": [0.33, 0.34, 0.34, null], "900 K": [0.34, 0.34, 0.34, null]}, "highest_power_factor_over_relaxation_time_1e10_W_per_m_K2_s": {"300 K": 3.2, "600 K": 7.9, "900 K": 11}, "doping_at_that_power_factor_per_cm3": {"300 K": 2e+19, "600 K": 4e+19, "900 K": 6e+19}, "seebeck_coefficient_at_that_power_factor_microvolt_per_K": {"300 K": 117, "600 K": 154, "900 K": 159}, "gap_of_these_bands_eV": 0.38}, "ground_state": {"method": "r²SCAN+rVV10", "program": "dft", "energy_above_hull_meV_per_atom": 7, "magnetic_order": "none"}, "notes_on_the_results": {"notes": ["The bands are r²SCAN's, corrected by a fit to HSE06's own levels at 36 k-points. Near the edges the fit misses a point that is left out of it by about 3 meV, on average.", "The bands have a gap of 0.38 eV, against a gap of 0.03 eV in r²SCAN with spin–orbit coupling.", "The sums count the calculated bands' states within 1.2 eV of the band edges, with BoltzTraP2's limit on the Fermi function's argument (fd._FD_XMAX) set to 60. For the second set, our script finds the mean squared velocity at each energy in bins of 0.005 meV, on up to eight randomly shifted k-meshes.", "BoltzTraP2 interpolated the bands from 242 k-points that symmetry leaves distinct, and misses further points near the edges by about 1 meV. The crystal's lattice planes lie up to 19.2 Å apart, so each k-point near a band edge was put on a line of 16 across the zone, at right angles to those planes. As a check, the sums were repeated with lines of half as many, and with a Fourier series that is smoother from one line to the next, each time with other random shifts. That changes the given tables of Seebeck coefficients and conductivities by 3% or less, with a coefficient's size taken as at least 86 μV/K and at most 500. Any that it changes by over 5%, or doesn't give, is null, as is an axis's coefficient wherever its conductivity is. So is any mass or power factor that rests on one, or itself changes by over 10%, or whose best doping isn't settled. The values along an axis are null wherever it conducts under 2% as well as the best, since the fit's errors of a few meV can exceed the bands' own dispersion along it.", "The undoped crystal's own electrons and holes change the coefficient by 10 μV/K or more up to 10¹⁸ per cm³ at 600 K and up to 10¹⁹ at 900 K, and the second set's often at heavier doping and lower temperature too. Those values hang on the gap, and on giving electrons and holes the same relaxation time.", "A Seebeck coefficient is also null where the Fermi level would lie over 0.5 eV beyond the gap, which wasn't calculated.", "The values without an axis are for grains of all orientations side by side. It can conduct under 5% as well along c as it does at best, so the coefficient there is of little use, and a few carriers of the other sign can set it."]}, "run_times": {"this_property": ["r²SCAN single point, 2 runs (15 atoms): 17 s (25 k-points) and 17 s (81 k-points) on 4 vCPUs (AMD EPYC).", "r²SCAN single point with band energies (15 atoms, 49 k-points, bands at 33 k-points): 11 s on 16 vCPUs (AMD EPYC).", "r²SCAN single point with band energies, 5 runs (15 atoms, 49 k-points): from 14 s (bands at 7 k-points) to 17 s (bands at 6 k-points) on 4 vCPUs (AMD EPYC), summing to 73 s.", "r²SCAN+SOC single point with band energies, 6 runs (15 atoms, 49 k-points): from 13 s (bands at 9 k-points) to 74 s (bands at 34 k-points) on 16 vCPUs, summing to 3.3 min.", "Gaussian-process model of a hybrid's correction to the bands, 3 runs: 1 to 2 s each on 4 vCPUs, summing to 4 s.", "HSE06+SOC single point with band energies, 5 runs (15 atoms, 25 k-points, bands at 6 k-points, light settings): 3.4 to 5.8 min each on 16 vCPUs (Intel Xeon), summing to 24 min.", "r²SCAN+SOC single point with band energies, 2 runs (15 atoms, 49 k-points): 2.1 min (bands at 89 k-points) and 2.5 min (bands at 88 k-points) on 16 vCPUs (Intel Xeon).", "BoltzTraP2, band interpolation and Boltzmann transport, 3 runs (15 atoms, 14 bands): from 7 s (135 irreducible k-points) to 17 s (242 irreducible k-points) on 4 vCPUs (AMD EPYC), summing to 36 s.", "Together these used 8.7 vCPU-hours."]}}